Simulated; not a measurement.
{"formula": "Cu2CdSnSe4", "space_group": "I-42m", "property": "orbital make-up of the electronic states", "method": {"name": "r²SCAN, with Löwdin's projections of the states", "program": "our DFT code", "known_error": "In our tests on 61 crystals, our DFT code and VASP agreed within 0.05 eV on a centre and 1 point on a share nine times in ten, but another choice of orbitals often changes a share by 10 to 60% of itself, and typically moves a centre by 0.1 eV, or by 0.3 for an early metal's d and 0.7 for a metal's p."}, "notes": ["Our DFT code projects the states on free atoms' orbitals, made orthogonal by Löwdin's method, and our own script averages over energy, so counts and shares are approximate.", "A shell's centre is the mean energy of the middle 80% of its filled states, over all its element's atoms, and its marks are the means around their 10% and 90% points. Its count includes its share of the bonds, so a formally empty shell has one too.", "In our tests against measurement (in arXiv:1505.05245 and arXiv:2007.11150), r²SCAN put the d states of Zn and Cd 1.6 to 3.2 eV too high.", "Energies are from the Fermi level, and states are counted down to −12 eV, or −17 for Cd 4d, Sn 5s, Sn 5p and Se 4p. A shell may have gaps between its marks, so its centre is a mean and needn't be a level. Weight in a distant band can pull a mark far out, and the centre too.", "Densities of states are of both spins, and are converged to about 5%, except beside narrow peaks and in dips. Those at the Fermi level are averaged over about 0.1 eV, so beside a steep edge they take in its tail.", "The rest of the states lies in shells that aren't named, such as most elements' outer s, or in no orbital, as between the atoms. Most metals' empty p shells aren't projected on, so their neighbours' counts and shares take in part of that weight.", "These states are calculated without spin–orbit coupling, which would split Se 4p and Sn 5p.", "The remaining notes are on the crystal's structure and ground state.", "r²SCAN puts Cu's and Ag's filled d levels too high, so such a compound's gap is typically 0.6 to 1.1 eV too narrow, and can close."], "values": {"filled_shells": {"Cu 3d": {"electrons_per_atom": 9.8, "centre_eV": -1.89, "lower_mark_eV": -3.6, "upper_mark_eV": -0.8}, "Cd 4d": {"electrons_per_atom": 10.0, "centre_eV": -9.01, "lower_mark_eV": -9.1, "upper_mark_eV": -8.8}, "Sn 5s": {"electrons_per_atom": 1.3, "centre_eV": -8.57, "lower_mark_eV": -14.3, "upper_mark_eV": -4.7}, "Sn 5p": {"electrons_per_atom": 2.0, "centre_eV": null, "lower_mark_eV": null, "upper_mark_eV": -1.8}, "Se 4p": {"electrons_per_atom": 4.8, "centre_eV": -3.64, "lower_mark_eV": -5.9, "upper_mark_eV": -1.0}}, "states_at_the_fermi_level_per_eV_per_atom": 0.004, "mean_states_per_eV_per_atom_in_ranges_from_the_fermi_level": {"−1.5 to 0 eV": 0.79, "−0.3 to 0 eV": 0.15, "0 to 0.3 eV": 0.001, "0 to 1.5 eV": 0.17}, "shares_at_the_fermi_level_percent": {"Se 4p": 52, "Cu 3d": 44, "Cd 4d": 1, "the rest": 3}, "states_at_the_fermi_level_per_eV_per_atom_of_its_element": {"Cu 3d": 0.006, "Cd 4d": 0.0, "Sn 5s": 0.0, "Sn 5p": 0.0, "Se 4p": 0.004}}, "structure": {"cell": {"a": 5.853, "c": 11.466}, "sites": [["Cu", "4d", 0, 0.5, 0.25], ["Cd", "2a", 0, 0, 0], ["Sn", "2b", 0, 0, 0.5], ["Se", "8i", 0.2441, 0.2441, 0.3595]], "relaxed_in": "r²SCAN", "starting_structure": "a measured one from the Crystallography Open Database"}, "ground_state": {"method": "r²SCAN", "program": "our DFT code", "energy_above_hull_meV_per_atom": 7, "magnetic_order": "none"}, "notes_on_the_results": {"notes": ["Part of Sn 5p lies far down, among the s bands, which pull its lower mark down to −13.8 eV, and can pull its centre too, which comes out at −5.75 eV, so neither is given as a value.", "Within 1.5 eV of the Fermi level the density of states, per eV and atom and averaged over about 0.1 eV, is highest (1.40) at the lower end of that range. Unaveraged, it is under 0.002, as in a gap or a very light band, from about −0.03 to +0.23 eV."]}, "run_times": {"this_property": ["Our DFT code, r²SCAN single point with density of states (8 atoms, 7×7×7 k-mesh, 13×13×13 k-mesh for the density of states): 40 s on 16 vCPUs (Intel Xeon)."]}}